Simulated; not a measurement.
{"title": "an adsorbed AlCl₂ taking Cl from the terrace, and leaving as AlCl₃, on Al(111) with 1 Cl on the cell's terrace", "sort": "a metal adatom's uptake of a ligand, and its desorption", "process": "chemical etching, by neutral molecules or atoms in a vacuum, with no ions, light or solvent", "equation": "*AlCl₂ + *Cl → AlCl₃(g)", "notation": "A star marks an atom or group that is bound to the metal, and (g) one molecule in the gas. The adatom is written with every ligand that touches it, whether or not that also touches the terrace.", "surface": "Al(111), with one Al adatom as *AlCl₂, and 1 further Cl on the terrace in each cell (0.9 per nm²). A learned potential relaxed 240 arrangements, and DFT 3 of the lowest that have just those ligands on the adatom, a further Cl near it and a whole terrace. The lowest that kept those ligands and the terrace in DFT is used, and another form may be lower.", "series": [{"series": "A metal's adatom takes a ligand from the terrace and desorbs (the element that it takes: Cl; the atoms of that element that it already has: 2; its other ligands, which are O atoms: 0; the atoms of that element on the cell's terrace: 1)", "what_changes": "the metal and its face", "here": "Al on Al(111)"}, {"series": "A metal's adatom takes a ligand from the terrace and desorbs (the metal and its face: Al on Al(111); the atoms of that element that it already has: 2; its other ligands, which are O atoms: 0; the atoms of that element on the cell's terrace: 1)", "what_changes": "the element that it takes", "here": "Cl"}, {"series": "A metal's adatom takes a ligand from the terrace and desorbs (the metal and its face: Al on Al(111); the element that it takes: Cl; its other ligands, which are O atoms: 0; the atoms of that element on the cell's terrace: 1)", "what_changes": "the atoms of that element that it already has", "here": 2}, {"series": "A metal's adatom takes a ligand from the terrace and desorbs (the metal and its face: Al on Al(111); the element that it takes: Cl; the atoms of that element that it already has: 2; its other ligands, which are O atoms: 0)", "what_changes": "the atoms of that element on the cell's terrace", "here": 1}], "method": {"slab": "The slab was cut from the bulk crystal, with 4 atomic layers. The lowest 2 are held at the bulk's places. For this record DFT relaxed all but the 32 held atoms of the slab's 68 (Al₆₅Cl₃), in a periodic cell of 11.28 by 11.28 Å at 120° (1.10 nm²) that is 22.5 Å high.", "dft": "Plane-wave PAW DFT, with a cutoff of 510 eV (around which the plane waves fade out), a 3×3 mesh of k-points centred on Γ, Gaussian smearing of 0.2 eV and a dipole correction. Each gas is one molecule in a box, at the same cutoff. Structures were converged on r²SCAN+rVV10's own forces, to 0.03 eV/Å unless a doubt says otherwise, by our optimiser, in which a learned potential only chooses the next point. Each energy is then a single point with a search for lower electronic states, magnetic ones included. The values in rev-vdW-DF2 and RPBE are such single points on r²SCAN+rVV10's structures, and not those methods' own minima or saddles. RPBE has no dispersion term, so can put a state that dispersion binds, as it does a large adsorbed molecule, far too high.", "search": "Paths were searched with the potential PET-MAD (PET-MAD-S 1.6, learned from r²SCAN without spin), with D3(BJ) added. From 2 choices of reacting atoms it relaxed 94 poses with the bonds half made, tried to climb from 1 of them to saddles, and drove the bonds from 10 other starts, and found 10 paths, repeats included. The choices were of these sorts: with Cl pulled along the terrace; with Cl pulled off the terrace. 3 of the lowest paths were then tried in DFT. The record gives the lowest, preferring those without side reactions. Each saddle has a negative curvature in DFT, and was followed down on both sides. A lower path, or another reaction altogether, may exist. Beside those counts, a second search from 21 new starts, with another learned potential, offered DFT one further path. Lastly, a learned potential tried 182 hops, turns and uptakes, in search of a lower route, with any minima that the terrace's symmetry or an exchange of like atoms relates taken as one. That gave none that DFT confirmed as clearly lower.", "zero_point_terms": "They are harmonic, from the vibrations of 7 atoms at and around the reacting bonds, with all the others held.", "warnings": "The optimiser's points go through the program's interface for dynamics, which can warn of a trajectory's energy whenever the search jumps to an unrelated structure. A real change of electronic state at a given structure shows against its single point, and is then listed as a doubt."}, "known_errors": ["This sort of step hasn't been checked against measurements. In a related check of 14 measured bonds of H, O, Cl and I atoms to metals, r²SCAN+rVV10 overbound by a mean 12% (28% in the four with a halogen), where RPBE erred by 5%.", "In 25 such steps whose site and path were searched again, from other seeds and harder, the barrier moved by a mean 0.09 eV (16%). It fell by 0.1 to 0.2 eV in four, and rose by 0.1 to 0.5 eV in six. ", "Energies are electronic ones, extrapolated to no smearing, with no zero-point, thermal or entropy terms and no spin–orbit coupling. They hold for this slab and coverage, and the slab's size wasn't varied for this case.", "The adatom stands for one that a step edge, an ion or earlier etching has supplied, and the cost of making it isn't included. Real metals often etch through a thicker reacted layer, or as dimers and trimers, which weren't calculated."], "reacting_bonds": {"mechanism_searched": "The adatom binds one more Cl, which may also stay bound to the terrace. The path ends at the adsorbed AlCl₃, if that has a minimum, and the desorption is then given only as an energy.", "bonds_to_form": ["Al65–Cl68"], "bonds_free_to_break_or_stay": ["Al55–Cl68"]}, "outcome": "One saddle was found on the path. The step's largest rise is from the path's end to the products apart. At the path's end the new ligand is on 1 terrace atom.", "values": [{"quantity": "barrier", "definition": "The energy of the saddle less that of the surface before the step.", "eV": {"r²SCAN+rVV10": 0.11, "rev-vdW-DF2": 0.07, "RPBE": 0.09}, "agreement": "The slab's 2 methods with dispersion span 0.04 eV, or 36% of r²SCAN+rVV10's value.", "zero_point_term_to_add_eV": {"r²SCAN+rVV10": -0.01}}, {"quantity": "reverse barrier", "definition": "The energy of the saddle less that of the path's end.", "eV": {"r²SCAN+rVV10": 0.44, "rev-vdW-DF2": 0.33, "RPBE": 0.34}, "agreement": "The slab's 2 methods with dispersion span 0.11 eV, or 25% of r²SCAN+rVV10's value.", "zero_point_term_to_add_eV": {"r²SCAN+rVV10": -0.02}}, {"quantity": "largest rise", "definition": "Each method's own largest rise from one state to a later one, between the reactants and the products, among the states that it calculated. In r²SCAN+rVV10 it's from the path's end to the products apart.", "eV": {"r²SCAN+rVV10": 1.19, "rev-vdW-DF2": 1.22, "RPBE": 0.42}, "agreement": "The slab's 2 methods with dispersion span 0.03 eV, or 3% of r²SCAN+rVV10's value.", "zero_point_term_to_add_eV": {"r²SCAN+rVV10": 0.0}}, {"quantity": "reaction energy", "definition": "The energy of the products apart less that of the surface before the step. It's negative where the step releases energy. The surface after was relaxed from this path's end, and may not be in its lowest form.", "eV": {"r²SCAN+rVV10": 0.86, "rev-vdW-DF2": 0.96, "RPBE": 0.17}, "agreement": "The slab's 2 methods with dispersion agree on the sign, and span 0.10 eV, or 12% of r²SCAN+rVV10's value. RPBE, without dispersion, has the same sign as r²SCAN+rVV10.", "zero_point_term_to_add_eV": {"r²SCAN+rVV10": 0.0}}, {"quantity": "reaction energy before anything leaves", "definition": "The energy of the path's end less that of the surface before the step. The path's end may not be the adsorbed product's lowest form.", "eV": {"r²SCAN+rVV10": -0.33, "rev-vdW-DF2": -0.26, "RPBE": -0.25}, "agreement": "The slab's 2 methods with dispersion agree on the sign, and span 0.07 eV, or 21% of r²SCAN+rVV10's value. RPBE, without dispersion, has the same sign as r²SCAN+rVV10.", "zero_point_term_to_add_eV": {"r²SCAN+rVV10": 0.01}}, {"quantity": "desorption energy of what leaves", "definition": "The energy of the products apart less that of the path's end. It includes the surface's relaxation afterwards, and no barrier to it was searched for. The path's end may not be the adsorbed product's lowest form.", "eV": {"r²SCAN+rVV10": 1.19, "rev-vdW-DF2": 1.22, "RPBE": 0.42}, "agreement": "The slab's 2 methods with dispersion agree on the sign, and span 0.03 eV, or 3% of r²SCAN+rVV10's value. RPBE, without dispersion, has the same sign as r²SCAN+rVV10.", "zero_point_term_to_add_eV": {"r²SCAN+rVV10": 0.0}}], "rate_constants": {"about": "log₁₀ of rates in s⁻¹ over one saddle at one site, by harmonic transition-state theory. Each takes its method's energies, and r²SCAN+rVV10's quantum vibrations of the atoms that the zero-point terms cover, with those under 50 cm⁻¹ raised to that. The spread is that of the methods with dispersion. It isn't the whole error, since tunnelling, other paths, anharmonic motion and the other atoms' entropy are left out. None is given where a barrier is too low for the theory, or from a molecule that the method binds by under 3kT. They haven't been checked against measurements, and aren't rates of growth or etching.", "tables": [{"of": "From the surface before the step over the saddle. The products lie above this saddle, so the whole step can be far slower.", "rates": [{"celsius": 25, "log10_per_second": {"r²SCAN+rVV10": 10.7, "rev-vdW-DF2": 11.4, "RPBE": 11.0}, "spread_in_decades": 0.7}, {"celsius": 250, "log10_per_second": {"r²SCAN+rVV10": 11.5, "rev-vdW-DF2": 11.9, "RPBE": 11.6}, "spread_in_decades": 0.4}, {"celsius": 600, "log10_per_second": {"r²SCAN+rVV10": 11.9, "rev-vdW-DF2": 12.1, "RPBE": 12.0}, "spread_in_decades": 0.2}]}, {"of": "Backwards from the path's end over the saddle.", "rates": [{"celsius": 25, "log10_per_second": {"r²SCAN+rVV10": 5.8, "rev-vdW-DF2": 7.6, "RPBE": 7.4}, "spread_in_decades": 1.8}, {"celsius": 250, "log10_per_second": {"r²SCAN+rVV10": 9.0, "rev-vdW-DF2": 10.0, "RPBE": 9.8}, "spread_in_decades": 1.0}, {"celsius": 600, "log10_per_second": {"r²SCAN+rVV10": 10.6, "rev-vdW-DF2": 11.3, "RPBE": 11.2}, "spread_in_decades": 0.7}]}]}, "notes": ["A separate search found no form of the adsorbed product that lies more than 0.05 eV below the path's end in r²SCAN+rVV10."], "states": {"about": "All of these are r²SCAN+rVV10's, unless a key names another method. An atom's number is its place in the cell, and a bonded neighbour is any atom within about 1.3 times the sum of the covalent radii, which at a saddle can be a mere contact. Energies count from the surface before the step, with any arriving gas far away. An imaginary wavenumber is from DFT's curvature along a direction that the optimiser's model gave, so its size is a lower limit. Bader's charges are left out where their basins were doubtful, and on a slab with covalent bonds between like atoms, where their signs can mislead. Löwdin's are on another scale, and are too positive by the electrons that their orbitals miss, as their mean shows. Where a molecule has no bound empty level, its LUMO is a state of its box. The dipole is the whole cell's, and is positive where its positive end is on top.", "in_order": [{"state": "the surface before the step", "is": "a minimum", "energy_eV": 0.0, "lengths_Å": {"Al65–Cl68": 4.15, "Al55–Cl68": 2.19}, "bonded_neighbours_Å": {"Al55": "Cl68 2.19, 9 Al at 2.80 to 3.10", "Al65": "Cl66 2.10, Cl67 2.24, Al56 2.62, Al53 2.63, Al57 3.07", "Cl68": "Al55 2.19"}, "loewdin_charges_e": {"Al55": 0.27, "Al65": 0.6, "Cl68": -0.31, "mean of all atoms": 0.05}, "work_function_eV": 5.04, "dipole_e_Å": -0.58}, {"state": "the path's start", "is": "a minimum", "energy_eV": 0.0, "lengths_Å": {"Al65–Cl68": 4.16, "Al55–Cl68": 2.19}}, {"state": "the saddle", "is": "a saddle", "energy_eV": 0.11, "lengths_Å": {"Al65–Cl68": 3.11, "Al55–Cl68": 2.24}, "angles_deg": {"Al55–Cl68–Al65": 97}, "imaginary_wavenumber_per_cm": 113, "bonded_neighbours_Å": {"Al55": "Cl68 2.24, 9 Al at 2.83 to 3.13", "Al65": "Cl66 2.10, Cl67 2.20, Al56 2.53, Al53 3.00", "Cl68": "Al55 2.24"}, "loewdin_charges_e": {"Al55": 0.26, "Al65": 0.66, "Cl68": -0.29, "mean of all atoms": 0.05}, "work_function_eV": 4.95, "dipole_e_Å": -0.51}, {"state": "the path's end", "is": "a minimum", "energy_eV": -0.33, "lengths_Å": {"Al65–Cl68": 2.26, "Al55–Cl68": 2.46}, "bonded_neighbours_Å": {"Al55": "Cl68 2.46, 9 Al at 2.82 to 3.00", "Al65": "Cl66 2.12, Cl67 2.13, Cl68 2.26, Al56 2.62", "Cl68": "Al65 2.26, Al55 2.46"}, "loewdin_charges_e": {"Al55": 0.18, "Al65": 0.74, "Cl68": -0.19, "mean of all atoms": 0.05}, "work_function_eV": 5.03, "dipole_e_Å": -0.57, "other_bonds_since_the_reactants": "Al53–Al65, Al57–Al65 and Al57–Cl67 parted"}, {"state": "the surface after the step", "is": "a minimum", "bonded_neighbours_Å": {"Al55": "9 Al at 2.82 to 2.83"}, "loewdin_charges_e": {"Al55": 0.05, "mean of all atoms": 0.05}, "work_function_eV": 4.14, "dipole_e_Å": 0.0}, {"state": "the leaving gas", "is": "a molecule of AlCl₃", "lengths_Å": {"Al65–Cl68": 2.07}, "bonded_neighbours_Å": {"Al65": "Cl68 2.07, Cl66 2.07, Cl67 2.07", "Cl68": "Al65 2.07"}, "bader_charges_e": {"Al65": 2.44, "Cl68": -0.81}, "loewdin_charges_e": {"Al65": 1.07, "Cl68": -0.28, "mean of all atoms": 0.06}, "homo_lumo_gap_eV": {"r²SCAN+rVV10": 6.51}}]}, "structures": {"about": "Positions in Å of the reacting groups and the atoms that hold them, with the vacuum along +z. The minima and saddles are r²SCAN+rVV10's. The slab is periodic in its plane, so two bonded atoms may be printed a cell apart.", "the path's start": "Al53 2.76 6.58 12.91; Al55 5.65 1.60 13.24; Al56 4.25 4.01 12.84; Al57 5.66 6.52 13.07; Al65 3.64 5.30 15.04; Cl66 2.60 4.68 16.74; Cl67 5.53 6.38 15.60; Cl68 5.65 1.68 15.43", "the saddle": "Al53 2.80 6.52 12.96; Al55 5.64 1.63 13.28; Al56 4.22 4.03 12.75; Al57 5.67 6.52 13.04; Al65 3.98 4.82 15.14; Cl66 2.69 4.45 16.74; Cl67 5.64 6.17 15.68; Cl68 5.50 2.12 15.46", "the path's end": "Al53 2.82 6.52 12.90; Al55 5.64 1.61 13.11; Al56 4.22 4.09 12.87; Al57 5.65 6.53 12.88; Al65 4.63 3.70 15.43; Cl66 2.77 3.59 16.45; Cl67 6.02 5.11 16.23; Cl68 5.61 1.67 15.57"}, "run_times": ["search for an adatom's site with the learned potential PET-MAD and D3(BJ), 2 runs (68 atoms): 326 to 380 s each on 16 vCPUs (AMD EPYC, Intel Xeon).", "r²SCAN+rVV10 relaxation, with the learned potential PET-MAD choosing the steps, 8 runs (64 to 68 atoms): 44 to 368 s each on 16 vCPUs (AMD EPYC, Intel Xeon).", "r²SCAN+rVV10 single point, with a search for lower electronic states, 11 runs (64 to 68 atoms): 94 to 220 s each on 16 vCPUs (AMD EPYC, Intel Xeon).", "r²SCAN+rVV10 relaxations of a molecule in the DFT code, from several shapes and spins (4 atoms): 47 s on 8 vCPUs (AMD EPYC).", "search for the step's paths with the learned potential PET-MAD and D3(BJ) (68 atoms): 360 s on 16 vCPUs (AMD EPYC).", "starts for a second search with the learned potential PET-MAD and D3(BJ) (68 atoms): 255 s on 8 vCPUs (AMD EPYC).", "searches for saddles and their ends with a learned potential, and not DFT, 6 runs (68 atoms): 9 to 68 s each on one shared H100.", "single points on a second search's paths with the learned potential PET-MAD and D3(BJ) (68 atoms): 51 s on 4 vCPUs (AMD EPYC).", "r²SCAN+rVV10 search for saddles and their ends in the DFT code, with the learned potential PET-MAD choosing the steps (68 atoms): 527 s on 16 vCPUs (AMD EPYC).", "r²SCAN+rVV10 relaxation of a molecule in the DFT code, with the learned potential PET-MAD choosing the steps, 2 runs (4 atoms): 14 to 24 s each on 8 vCPUs (AMD EPYC).", "r²SCAN+rVV10 single point of a molecule in the DFT code, with a search for lower electronic states, 2 runs (4 atoms): 27 to 35 s each on 8 vCPUs (AMD EPYC).", "rev-vdW-DF2 single point of a molecule in the DFT code, with a search for lower electronic states (4 atoms): 19 s on 8 vCPUs (Intel Xeon).", "RPBE single point of a molecule in the DFT code, with a search for lower electronic states (4 atoms): 15 s on 8 vCPUs (AMD EPYC).", "rev-vdW-DF2 single point, with a search for lower electronic states, 2 runs (68 atoms): 76 to 111 s each on 16 vCPUs (AMD EPYC, Intel Xeon).", "RPBE single point, with a search for lower electronic states, 2 runs (68 atoms): 72 to 80 s each on 16 vCPUs (AMD EPYC, Intel Xeon).", "rev-vdW-DF2 single points on 3 structures in the DFT code, with a search for lower electronic states (68 atoms): 199 s on 16 vCPUs (AMD EPYC).", "RPBE single points on 3 structures in the DFT code, with a search for lower electronic states (68 atoms): 205 s on 16 vCPUs (Intel Xeon).", "r²SCAN+rVV10 force constants by finite differences in the DFT code, 4 runs (64 to 68 atoms): 195 to 636 s each on 16 vCPUs (AMD EPYC, Intel Xeon).", "r²SCAN+rVV10 force constants by finite differences in the DFT code (4 atoms): 96 s on 8 vCPUs (AMD EPYC).", "relaxations with a learned potential, and not DFT (68 atoms): 1 s on one shared H100.", "r²SCAN+rVV10 rough relaxation of a proposed saddle across its mode in the DFT code, with the learned potential PET-MAD choosing the steps, 2 runs (68 atoms): 29 to 71 s each on 16 vCPUs (AMD EPYC, AMD EPYC 9755)."]}